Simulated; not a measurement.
{"material": "amorphous Mg₀.₉La₀.₁O₀.₆₄N₀.₂₇ on 4H-SiC", "family": "amorphous insulators on GaN and silicon carbide", "design": {"channel": "4H-SiC", "host": "Mg", "guest": "La", "share": 0.1, "nitrogen": 0.3}, "what": "one periodic stack of amorphous Mg₀.₉La₀.₁O₀.₆₄N₀.₂₇ and 4H-SiC(0001), with two interfaces", "formula": "La7Mg58C120H24N21O49Si120", "method": "Quenched from the melt with the learned potential PET-MAD, and partly relaxed in r²SCAN with the channel's inner planes held. The barriers use this stack's line-up, HSE06 edges for the channel, and dielectric-dependent PBE0 edges for the vibrating glass. The channel is two mirrored halves, whose backs are capped with hydrogen and face each other across a gap.", "check_against_measurements": {"summary": "Barriers for holes were compared with 18 photoemission values from three groups, mostly of simple oxides on GaN. A change of insulator within one group's values was 0.63 eV off, against 1.03 eV for predicting no change, but among the metal oxides alone it was hardly better than predicting no change. Barriers for electrons failed the same check (1.6 eV off, no better than no change), and oxynitrides, the interface's own dipole and the other properties are unchecked.", "properties": {"barrier for holes": {"bar": "missed, with an error in a change of 0.63 eV, where 0.5 was allowed and predicting no change gives 1.03", "least_change_taken_as_resolved": "0.65 eV"}}, "failed": {"barrier for electrons": "an error in a change of 1.63 eV, against a bar of 0.50 and 1.60 for predicting no change"}}, "known_limit": "Against 12 measured cases on GaN and SiC, ten of this method's conduction edges were within about 0.8 eV, as often high as low. MgO's was about 3 eV too low, and that of an oxide of Al and Ti 1.5 eV too high. So a change in the barrier for electrons between insulators was no better than predicting none.", "caveats": ["By our own rule, a cell is partly crystallised if its cations' strongest Bragg peak is over half a perfect crystal's. Glassy ones have 0.15 to 0.4 of it, and some lie between.", "The hybrid's gaps of these glasses can miss those of real films by about 2 eV either way. Silica's is 9.9 eV against a measured 8.9 (Afanas'ev and Stesmans, 2000), and MgO's barriers on GaN are 2.3 eV for holes and 0.1 for electrons, against a measured 1.2 and 2.8 (Supardan and colleagues, 2019)."], "why_null": "On GaN, this method put the conduction edge about 3 eV too low for MgO, and 1.5 eV too high for an oxide of Al and Ti, so it gives no barrier for electrons for insulators like those.", "quench_ps": 13.8, "partly_crystallised": false, "strongest_bragg_peak_of_the_cations": 0.411, "barriers_ev": {"electrons": null, "holes": 0.228}, "r2scan_gap_at_one_k_point_ev": 0.617, "largest_force_left_ev_angstrom": 0.08, "structure_from_learned_potential": {"lattice_angstrom": [[9.228, 5.328, 0.0], [-9.228, 5.328, 0.0], [0.0, 0.0, 47.836]], "sites_fractional": [["Si", 0.0027, 0.5034, 0.5726], ["Si", 0.17, 0.8422, 0.5727], ["Si", 1.0, 0.0013, 0.5728], ["Si", 0.1625, 0.3325, 0.5753], ["Si", 0.3346, 0.6691, 0.5738], ["Si", 0.3369, 0.1723, 0.5732], ["Si", 0.5048, 0.5043, 0.5728], ["Si", 0.6657, 0.8341, 0.5731], ["Si", 0.5015, 0.0054, 0.5735], ["Si", 0.6707, 0.3369, 0.5735], ["Si", 0.8381, 0.6707, 0.5726], ["Si", 0.8323, 0.1656, 0.574], ["C", 0.1701, 0.6723, 0.5602], ["C", 0.336, 0.0056, 0.5595], ["C", 0.1681, 0.1693, 0.5603], ["C", 0.3342, 0.5018, 0.5608], ["C", 0.5, 0.8359, 0.5603], ["C", 0.5034, 0.3374, 0.5599], ["C", 0.6698, 0.6699, 0.5596], ["C", 0.8325, 0.999, 0.5596], ["C", 0.667, 0.1693, 0.5597], ["C", 0.8358, 0.5032, 0.5596], ["C", 0.0023, 0.8359, 0.5592], ["C", 0.0, 0.3352, 0.5597], ["Si", 0.1674, 0.6675, 0.5205], ["Si", 0.3339, 0.0012, 0.5203], ["Si", 0.1663, 0.1668, 0.5208], ["Si", 0.333, 0.5, 0.521], ["Si", 0.4999, 0.8338, 0.5206], ["Si", 0.5004, 0.3338, 0.5204], ["Si", 0.6672, 0.6673, 0.5203], ["Si", 0.8336, 0.9998, 0.5204], ["Si", 0.6667, 0.1672, 0.5206], ["Si", 0.8335, 0.5, 0.5203], ["Si", 0.0003, 0.8342, 0.5201], ["Si", 1.0, 0.3334, 0.5207], ["C", 0.1667, 0.5, 0.5072], ["C", 0.3333, 0.8333, 0.5072], ["C", 0.1667, 1.0, 0.5072], ["C", 0.3333, 0.3333, 0.5072], ["C", 0.5, 0.6667, 0.5072], ["C", 0.5, 0.1667, 0.5072], ["C", 0.6667, 0.5, 0.5072], ["C", 0.8333, 0.8333, 0.5072], ["C", 0.6667, 1.0, 0.5072], ["C", 0.8333, 0.3333, 0.5072], ["C", 0.0, 0.6667, 0.5072], ["C", 0.0, 0.1667, 0.5072], ["Si", 0.1667, 0.5, 0.4676], ["Si", 0.3333, 0.8333, 0.4676], ["Si", 0.1667, 1.0, 0.4676], ["Si", 0.3333, 0.3333, 0.4676], ["Si", 0.5, 0.6667, 0.4676], ["Si", 0.5, 0.1667, 0.4676], ["Si", 0.6667, 0.5, 0.4676], ["Si", 0.8333, 0.8333, 0.4676], ["Si", 0.6667, 1.0, 0.4676], ["Si", 0.8333, 0.3333, 0.4676], ["Si", 0.0, 0.6667, 0.4676], ["Si", 0.0, 0.1667, 0.4676], ["C", 0.1667, 0.6667, 0.4544], ["C", 0.3333, 0.0, 0.4544], ["C", 0.1667, 0.1667, 0.4544], ["C", 0.3333, 0.5, 0.4544], ["C", 0.5, 0.8333, 0.4544], ["C", 0.5, 0.3333, 0.4544], ["C", 0.6667, 0.6667, 0.4544], ["C", 0.8333, 0.0, 0.4544], ["C", 0.6667, 0.1667, 0.4544], ["C", 0.8333, 0.5, 0.4544], ["C", 0.0, 0.8333, 0.4544], ["C", 0.0, 0.3333, 0.4544], ["Si", 0.1667, 0.6667, 0.415], ["Si", 0.3333, 0.0, 0.415], ["Si", 0.1667, 0.1667, 0.415], ["Si", 0.3333, 0.5, 0.415], ["Si", 0.5, 0.8333, 0.415], ["Si", 0.5, 0.3333, 0.415], ["Si", 0.6667, 0.6667, 0.415], ["Si", 0.8333, 0.0, 0.415], ["Si", 0.6667, 0.1667, 0.415], ["Si", 0.8333, 0.5, 0.415], ["Si", 0.0, 0.8333, 0.415], ["Si", 0.0, 0.3333, 0.415], ["C", 1.0, 0.5, 0.4019], ["C", 0.1667, 0.8333, 0.4019], ["C", 0.0, 0.0, 0.4019], ["C", 0.1667, 0.3333, 0.4019], ["C", 0.3333, 0.6667, 0.4019], ["C", 0.3333, 0.1667, 0.4019], ["C", 0.5, 0.5, 0.4019], ["C", 0.6667, 0.8333, 0.4019], ["C", 0.5, 1.0, 0.4019], ["C", 0.6667, 0.3333, 0.4019], ["C", 0.8333, 0.6667, 0.4019], ["C", 0.8333, 0.1667, 0.4019], ["Si", 1.0, 0.5, 0.3623], ["Si", 0.1667, 0.8333, 0.3623], ["Si", 0.0, 0.0, 0.3623], ["Si", 0.1667, 0.3333, 0.3623], ["Si", 0.3333, 0.6667, 0.3623], ["Si", 0.3333, 0.1667, 0.3623], ["Si", 0.5, 0.5, 0.3623], ["Si", 0.6667, 0.8333, 0.3623], ["Si", 0.5, 1.0, 0.3623], ["Si", 0.6667, 0.3333, 0.3623], ["Si", 0.8333, 0.6667, 0.3623], ["Si", 0.8333, 0.1667, 0.3623], ["C", 0.1667, 0.6667, 0.3492], ["C", 0.3333, 0.0, 0.3492], ["C", 0.1667, 0.1667, 0.3492], ["C", 0.3333, 0.5, 0.3492], ["C", 0.5, 0.8333, 0.3492], ["C", 0.5, 0.3333, 0.3492], ["C", 0.6667, 0.6667, 0.3492], ["C", 0.8333, 0.0, 0.3492], ["C", 0.6667, 0.1667, 0.3492], ["C", 0.8333, 0.5, 0.3492], ["C", 0.0, 0.8333, 0.3492], ["C", 0.0, 0.3333, 0.3492], ["H", 0.1667, 0.6667, 0.3268], ["H", 0.3333, 0.0, 0.3268], ["H", 0.1667, 0.1667, 0.3268], ["H", 0.3333, 0.5, 0.3268], ["H", 0.5, 0.8333, 0.3268], ["H", 0.5, 0.3333, 0.3268], ["H", 0.6667, 0.6667, 0.3268], ["H", 0.8333, 0.0, 0.3268], ["H", 0.6667, 0.1667, 0.3268], ["H", 0.8333, 0.5, 0.3268], ["H", 0.0, 0.8333, 0.3268], ["H", 0.0, 0.3333, 0.3268], ["Si", 0.0009, 0.4992, 0.0005], ["Si", 0.1691, 0.834, 0.0001], ["Si", 0.9985, 0.0021, 0.9982], ["Si", 0.1669, 0.3361, 0.997], ["Si", 0.3365, 0.6703, 0.0006], ["Si", 0.3303, 0.1638, 0.9968], ["Si", 0.499, 0.4965, 0.9996], ["Si", 0.6667, 0.8351, 0.9996], ["Si", 0.503, 0.0058, 0.9982], ["Si", 0.6705, 0.3357, 0.0051], ["Si", 0.8333, 0.6657, 0.0003], ["Si", 0.8315, 0.1668, 0.9985], ["C", 0.1681, 0.6674, 0.0136], ["C", 0.3351, 0.0016, 0.0123], ["C", 0.1678, 0.1691, 0.012], ["C", 0.3349, 0.5011, 0.0127], ["C", 0.5017, 0.8386, 0.0128], ["C", 0.4979, 0.3308, 0.0129], ["C", 0.6654, 0.6651, 0.0129], ["C", 0.832, 0.0011, 0.013], ["C", 0.6676, 0.1662, 0.0136], ["C", 0.8369, 0.503, 0.0145], ["C", 0.0008, 0.8339, 0.0129], ["C", 0.9991, 0.332, 0.0127], ["Si", 0.167, 0.6668, 0.0527], ["Si", 0.3335, 0.0005, 0.052], ["Si", 0.167, 0.1672, 0.0514], ["Si", 0.3333, 0.4997, 0.0521], ["Si", 0.5004, 0.8348, 0.0523], ["Si", 0.499, 0.3325, 0.0526], ["Si", 0.6663, 0.6666, 0.0524], ["Si", 0.8335, 0.0006, 0.0521], ["Si", 0.6669, 0.1661, 0.0529], ["Si", 0.834, 0.5005, 0.0534], ["Si", 0.0004, 0.834, 0.0522], ["Si", 0.0001, 0.3324, 0.052], ["C", 0.1667, 0.5, 0.0657], ["C", 0.3333, 0.8333, 0.0657], ["C", 0.1667, 1.0, 0.0657], ["C", 0.3333, 0.3333, 0.0657], ["C", 0.5, 0.6667, 0.0657], ["C", 0.5, 0.1667, 0.0657], ["C", 0.6667, 0.5, 0.0657], ["C", 0.8333, 0.8333, 0.0657], ["C", 0.6667, 1.0, 0.0657], ["C", 0.8333, 0.3333, 0.0657], ["C", 0.0, 0.6667, 0.0657], ["C", 0.0, 0.1667, 0.0657], ["Si", 0.1667, 0.5, 0.1053], ["Si", 0.3333, 0.8333, 0.1053], ["Si", 0.1667, 1.0, 0.1053], ["Si", 0.3333, 0.3333, 0.1053], ["Si", 0.5, 0.6667, 0.1053], ["Si", 0.5, 0.1667, 0.1053], ["Si", 0.6667, 0.5, 0.1053], ["Si", 0.8333, 0.8333, 0.1053], ["Si", 0.6667, 1.0, 0.1053], ["Si", 0.8333, 0.3333, 0.1053], ["Si", 0.0, 0.6667, 0.1053], ["Si", 0.0, 0.1667, 0.1053], ["C", 0.1667, 0.6667, 0.1185], ["C", 0.3333, 0.0, 0.1185], ["C", 0.1667, 0.1667, 0.1185], ["C", 0.3333, 0.5, 0.1185], ["C", 0.5, 0.8333, 0.1185], ["C", 0.5, 0.3333, 0.1185], ["C", 0.6667, 0.6667, 0.1185], ["C", 0.8333, 0.0, 0.1185], ["C", 0.6667, 0.1667, 0.1185], ["C", 0.8333, 0.5, 0.1185], ["C", 0.0, 0.8333, 0.1185], ["C", 0.0, 0.3333, 0.1185], ["Si", 0.1667, 0.6667, 0.1579], ["Si", 0.3333, 0.0, 0.1579], ["Si", 0.1667, 0.1667, 0.1579], ["Si", 0.3333, 0.5, 0.1579], ["Si", 0.5, 0.8333, 0.1579], ["Si", 0.5, 0.3333, 0.1579], ["Si", 0.6667, 0.6667, 0.1579], ["Si", 0.8333, 0.0, 0.1579], ["Si", 0.6667, 0.1667, 0.1579], ["Si", 0.8333, 0.5, 0.1579], ["Si", 0.0, 0.8333, 0.1579], ["Si", 0.0, 0.3333, 0.1579], ["C", 1.0, 0.5, 0.171], ["C", 0.1667, 0.8333, 0.171], ["C", 0.0, 0.0, 0.171], ["C", 0.1667, 0.3333, 0.171], ["C", 0.3333, 0.6667, 0.171], ["C", 0.3333, 0.1667, 0.171], ["C", 0.5, 0.5, 0.171], ["C", 0.6667, 0.8333, 0.171], ["C", 0.5, 1.0, 0.171], ["C", 0.6667, 0.3333, 0.171], ["C", 0.8333, 0.6667, 0.171], ["C", 0.8333, 0.1667, 0.171], ["Si", 1.0, 0.5, 0.2105], ["Si", 0.1667, 0.8333, 0.2105], ["Si", 0.0, 0.0, 0.2105], ["Si", 0.1667, 0.3333, 0.2105], ["Si", 0.3333, 0.6667, 0.2105], ["Si", 0.3333, 0.1667, 0.2105], ["Si", 0.5, 0.5, 0.2105], ["Si", 0.6667, 0.8333, 0.2105], ["Si", 0.5, 1.0, 0.2105], ["Si", 0.6667, 0.3333, 0.2105], ["Si", 0.8333, 0.6667, 0.2105], ["Si", 0.8333, 0.1667, 0.2105], ["C", 0.1667, 0.6667, 0.2237], ["C", 0.3333, 0.0, 0.2237], ["C", 0.1667, 0.1667, 0.2237], ["C", 0.3333, 0.5, 0.2237], ["C", 0.5, 0.8333, 0.2237], ["C", 0.5, 0.3333, 0.2237], ["C", 0.6667, 0.6667, 0.2237], ["C", 0.8333, 0.0, 0.2237], ["C", 0.6667, 0.1667, 0.2237], ["C", 0.8333, 0.5, 0.2237], ["C", 0.0, 0.8333, 0.2237], ["C", 0.0, 0.3333, 0.2237], ["H", 0.1667, 0.6667, 0.2461], ["H", 0.3333, 0.0, 0.2461], ["H", 0.1667, 0.1667, 0.2461], ["H", 0.3333, 0.5, 0.2461], ["H", 0.5, 0.8333, 0.2461], ["H", 0.5, 0.3333, 0.2461], ["H", 0.6667, 0.6667, 0.2461], ["H", 0.8333, 0.0, 0.2461], ["H", 0.6667, 0.1667, 0.2461], ["H", 0.8333, 0.5, 0.2461], ["H", 0.0, 0.8333, 0.2461], ["H", 0.0, 0.3333, 0.2461], ["N", 0.9119, 0.6061, 0.8706], ["N", 0.1645, 0.347, 0.9618], ["O", 0.0962, 0.7062, 0.7555], ["N", 0.3315, 0.2999, 0.8989], ["O", 0.3583, 0.3702, 0.654], ["O", 0.0019, 0.8263, 0.7098], ["O", 0.7359, 0.2901, 0.9128], ["Mg", 0.3229, 0.7183, 0.692], ["Mg", 0.9901, 0.1723, 0.9471], ["N", 0.0151, 0.6769, 0.6569], ["Mg", 0.3138, 0.3246, 0.9417], ["Mg", 0.4441, 0.2549, 0.8689], ["La", 0.5836, 0.2998, 0.9453], ["Mg", 0.2204, 0.6253, 0.7504], ["N", 0.8582, 0.6117, 0.8072], ["N", 0.8242, 0.1539, 0.6082], ["La", 0.3131, 0.3994, 0.8182], ["Mg", 0.9804, 0.3292, 0.626], ["Mg", 0.4087, 0.9187, 0.8034], ["Mg", 0.1698, 0.8996, 0.7378], ["Mg", 0.2224, 0.9636, 0.8443], ["La", 0.3456, 0.2046, 0.6908], ["Mg", 0.5915, 0.7666, 0.8926], ["Mg", 0.5036, 0.0112, 0.6799], ["O", 0.5557, 0.9371, 0.8302], ["Mg", 0.8025, 0.4644, 0.8394], ["Mg", 0.9906, 0.9815, 0.6865], ["Mg", 0.9652, 0.5422, 0.7324], ["N", 0.3145, 0.1785, 0.8307], ["O", 0.436, 0.7473, 0.7457], ["O", 0.6763, 0.3452, 0.6077], ["Mg", 0.1627, 0.8482, 0.6797], ["N", 0.5815, 0.9562, 0.8964], ["O", 0.1719, 0.8555, 0.6069], ["Mg", 0.4844, 0.952, 0.7369], ["Mg", 0.0439, 0.7624, 0.7895], ["La", 0.141, 0.5829, 0.8343], ["Mg", 0.511, 0.5271, 0.676], ["Mg", 0.0027, 0.6716, 0.9474], ["O", 0.7263, 0.7663, 0.8618], ["O", 0.2751, 0.8972, 0.8786], ["O", 0.3302, 0.8376, 0.6554], ["Mg", 0.6961, 0.8844, 0.6814], ["La", 0.0947, 0.1468, 0.878], ["N", 0.1673, 0.0301, 0.6592], ["Mg", 0.0866, 0.1206, 0.7507], ["Mg", 0.8055, 0.4073, 0.785], ["O", 0.0317, 0.9485, 0.8413], ["Mg", 0.4362, 0.1889, 0.7578], ["N", 0.622, 0.2737, 0.8491], ["N", 0.9111, 0.0439, 0.722], ["O", 0.5163, 0.5137, 0.6073], ["O", 0.7985, 0.4911, 0.7091], ["Mg", 0.3391, 0.4932, 0.6247], ["Mg", 0.4242, 0.857, 0.8648], ["La", 0.7245, 0.1416, 0.8574], ["O", 0.651, 0.8223, 0.6076], ["N", 0.9894, 0.9997, 0.9634], ["O", 0.0942, 0.6088, 0.917], ["O", 0.9056, 0.3568, 0.7545], ["Mg", 0.1665, 0.6944, 0.6282], ["N", 0.3405, 0.1648, 0.9609], ["O", 0.9267, 0.1524, 0.9075], ["Mg", 0.0046, 0.5082, 0.6785], ["Mg", 0.5239, 0.3485, 0.6328], ["O", 0.5462, 0.6219, 0.8061], ["Mg", 0.8017, 0.9894, 0.6306], ["O", 0.2136, 0.8236, 0.817], ["O", 0.0009, 0.5092, 0.967], ["Mg", 0.5194, 0.6497, 0.9457], ["Mg", 0.1716, 0.5234, 0.9451], ["O", 0.6788, 0.6959, 0.9192], ["Mg", 0.9071, 0.4623, 0.8999], ["O", 0.4961, 0.4783, 0.965], ["O", 0.3846, 0.6309, 0.9161], ["Mg", 0.8754, 0.7485, 0.8394], ["Mg", 0.491, 0.8447, 0.6312], ["Mg", 0.8772, 0.8485, 0.7404], ["O", 0.3339, 0.6691, 0.6092], ["O", 0.6917, 0.6734, 0.7485], ["O", 0.82, 0.1665, 0.9644], ["O", 0.1461, 0.3566, 0.856], ["O", 0.6471, 0.9928, 0.6553], ["O", 0.6607, 0.8241, 0.9658], ["Mg", 0.8464, 0.5086, 0.6326], ["Mg", 0.0057, 0.8477, 0.6333], ["O", 0.4416, 0.0227, 0.7706], ["Mg", 0.1491, 0.9862, 0.9461], ["O", 0.0094, 0.5139, 0.6068], ["O", 0.4932, 0.0044, 0.6077], ["Mg", 0.5162, 0.2509, 0.8128], ["O", 0.8312, 0.6533, 0.9663], ["Mg", 0.0262, 0.3473, 0.7854], ["N", 0.5956, 0.3677, 0.7755], ["N", 0.8367, 0.8536, 0.6571], ["Mg", 0.6476, 0.4759, 0.7353], ["O", 0.2611, 0.1201, 0.7369], ["O", 0.6751, 0.5289, 0.6555], ["O", 0.8472, 0.6774, 0.6067], ["O", 0.3477, 0.1806, 0.6075], ["Mg", 0.1028, 0.0575, 0.8061], ["O", 0.3252, 0.9034, 0.709], ["Mg", 0.5261, 0.6502, 0.7243], ["O", 0.6336, 0.117, 0.7139], ["O", 0.3432, 0.6772, 0.9665], ["O", 0.9999, 0.8253, 0.9184], ["N", 0.2284, 0.5385, 0.7897], ["O", 0.5179, 0.0275, 0.9639], ["O", 0.4838, 0.4458, 0.7134], ["O", 0.1075, 0.2204, 0.7873], ["Mg", 0.7358, 0.1081, 0.9243], ["La", 0.3827, 0.8516, 0.9291], ["Mg", 0.7021, 0.3065, 0.6852], ["Mg", 0.8109, 0.7, 0.8925], ["Mg", 0.3422, 0.0222, 0.6326], ["Mg", 0.2007, 0.194, 0.6317], ["Mg", 0.6958, 0.6841, 0.6293], ["O", 0.1734, 0.8334, 0.9655], ["N", 0.8592, 0.3423, 0.6577], ["Mg", 0.3161, 0.4919, 0.8846], ["Mg", 0.0884, 0.7531, 0.8916], ["Mg", 0.6829, 0.5872, 0.7868], ["Mg", 0.8288, 0.8187, 0.9461], ["Mg", 0.6801, 0.1764, 0.6334], ["Mg", 0.8494, 0.6675, 0.681], ["O", 0.0348, 0.9284, 0.7716], ["N", 0.1584, 0.331, 0.6104], ["N", 0.5018, 0.7056, 0.6848], ["O", 0.9027, 0.3611, 0.8173], ["Mg", 0.4405, 0.6643, 0.7805], ["N", 0.3759, 0.6501, 0.8548], ["Mg", 0.8303, 0.1792, 0.7278], ["O", 0.1394, 0.5698, 0.7102], ["N", 0.5128, 0.1859, 0.661], ["Mg", 0.5751, 0.7509, 0.8363]]}, "structure_after_r2scan": {"lattice_angstrom": [[9.228, 5.328, 0.0], [-9.228, 5.328, 0.0], [0.0, 0.0, 47.836]], "sites_fractional": [["Si", 0.0003, 0.5005, 0.5727], ["Si", 0.1695, 0.8388, 0.573], ["Si", 0.9989, 0.0006, 0.5651], ["Si", 0.1604, 0.3308, 0.5753], ["Si", 0.3324, 0.6658, 0.5736], ["Si", 0.337, 0.1689, 0.5734], ["Si", 0.5027, 0.501, 0.573], ["Si", 0.662, 0.8292, 0.5732], ["Si", 0.5, 0.0024, 0.5735], ["Si", 0.6687, 0.3341, 0.5736], ["Si", 0.8341, 0.6666, 0.5728], ["Si", 0.8304, 0.1636, 0.5741], ["C", 0.1678, 0.6696, 0.5603], ["C", 0.3342, 0.0025, 0.5597], ["C", 0.168, 0.1678, 0.5602], ["C", 0.3324, 0.4988, 0.5609], ["C", 0.4986, 0.8335, 0.5603], ["C", 0.5014, 0.3345, 0.56], ["C", 0.6678, 0.6671, 0.5597], ["C", 0.8298, 0.9963, 0.5594], ["C", 0.6657, 0.167, 0.5598], ["C", 0.834, 0.5011, 0.5598], ["C", 0.0007, 0.8335, 0.5594], ["C", 0.9982, 0.3326, 0.5598], ["Si", 0.1675, 0.6672, 0.5206], ["Si", 0.3342, 0.0006, 0.5204], ["Si", 0.1675, 0.1677, 0.5198], ["Si", 0.3327, 0.4998, 0.521], ["Si", 0.4993, 0.833, 0.5207], ["Si", 0.5006, 0.3333, 0.5206], ["Si", 0.6664, 0.6662, 0.5204], ["Si", 0.832, 0.9992, 0.5196], ["Si", 0.6666, 0.1673, 0.5207], ["Si", 0.8327, 0.4993, 0.5205], ["Si", 1.0, 0.8327, 0.5194], ["Si", 0.9996, 0.3336, 0.5208], ["C", 0.1667, 0.5, 0.5072], ["C", 0.3333, 0.8333, 0.5072], ["C", 0.1667, 1.0, 0.5072], ["C", 0.3333, 0.3333, 0.5072], ["C", 0.5, 0.6667, 0.5072], ["C", 0.5, 0.1667, 0.5072], ["C", 0.6667, 0.5, 0.5072], ["C", 0.8333, 0.8333, 0.5072], ["C", 0.6667, 1.0, 0.5072], ["C", 0.8333, 0.3333, 0.5072], ["C", 0.0, 0.6667, 0.5072], ["C", 0.0, 0.1667, 0.5072], ["Si", 0.1667, 0.5, 0.4676], ["Si", 0.3333, 0.8333, 0.4676], ["Si", 0.1667, 1.0, 0.4676], ["Si", 0.3333, 0.3333, 0.4676], ["Si", 0.5, 0.6667, 0.4676], ["Si", 0.5, 0.1667, 0.4676], ["Si", 0.6667, 0.5, 0.4676], ["Si", 0.8333, 0.8333, 0.4676], ["Si", 0.6667, 1.0, 0.4676], ["Si", 0.8333, 0.3333, 0.4676], ["Si", 0.0, 0.6667, 0.4676], ["Si", 0.0, 0.1667, 0.4676], ["C", 0.1667, 0.6667, 0.4544], ["C", 0.3333, 0.0, 0.4544], ["C", 0.1667, 0.1667, 0.4544], ["C", 0.3333, 0.5, 0.4544], ["C", 0.5, 0.8333, 0.4544], ["C", 0.5, 0.3333, 0.4544], ["C", 0.6667, 0.6667, 0.4544], ["C", 0.8333, 0.0, 0.4544], ["C", 0.6667, 0.1667, 0.4544], ["C", 0.8333, 0.5, 0.4544], ["C", 0.0, 0.8333, 0.4544], ["C", 0.0, 0.3333, 0.4544], ["Si", 0.1667, 0.6667, 0.415], ["Si", 0.3333, 0.0, 0.415], ["Si", 0.1667, 0.1667, 0.415], ["Si", 0.3333, 0.5, 0.415], ["Si", 0.5, 0.8333, 0.415], ["Si", 0.5, 0.3333, 0.415], ["Si", 0.6667, 0.6667, 0.415], ["Si", 0.8333, 0.0, 0.415], ["Si", 0.6667, 0.1667, 0.415], ["Si", 0.8333, 0.5, 0.415], ["Si", 0.0, 0.8333, 0.415], ["Si", 0.0, 0.3333, 0.415], ["C", 1.0, 0.5, 0.4019], ["C", 0.1667, 0.8333, 0.4019], ["C", 0.0, 0.0, 0.4019], ["C", 0.1667, 0.3333, 0.4019], ["C", 0.3333, 0.6667, 0.4019], ["C", 0.3333, 0.1667, 0.4019], ["C", 0.5, 0.5, 0.4019], ["C", 0.6667, 0.8333, 0.4019], ["C", 0.5, 1.0, 0.4019], ["C", 0.6667, 0.3333, 0.4019], ["C", 0.8333, 0.6667, 0.4019], ["C", 0.8333, 0.1667, 0.4019], ["Si", 1.0, 0.5, 0.3623], ["Si", 0.1667, 0.8333, 0.3623], ["Si", 0.0, 0.0, 0.3623], ["Si", 0.1667, 0.3333, 0.3623], ["Si", 0.3333, 0.6667, 0.3623], ["Si", 0.3333, 0.1667, 0.3623], ["Si", 0.5, 0.5, 0.3623], ["Si", 0.6667, 0.8333, 0.3623], ["Si", 0.5, 1.0, 0.3623], ["Si", 0.6667, 0.3333, 0.3623], ["Si", 0.8333, 0.6667, 0.3623], ["Si", 0.8333, 0.1667, 0.3623], ["C", 0.1667, 0.6667, 0.3492], ["C", 0.3333, 0.0, 0.3492], ["C", 0.1667, 0.1667, 0.3492], ["C", 0.3333, 0.5, 0.3492], ["C", 0.5, 0.8333, 0.3492], ["C", 0.5, 0.3333, 0.3492], ["C", 0.6667, 0.6667, 0.3492], ["C", 0.8333, 0.0, 0.3492], ["C", 0.6667, 0.1667, 0.3492], ["C", 0.8333, 0.5, 0.3492], ["C", 0.0, 0.8333, 0.3492], ["C", 0.0, 0.3333, 0.3492], ["H", 0.1667, 0.6667, 0.3268], ["H", 0.3333, 0.0, 0.3268], ["H", 0.1667, 0.1667, 0.3268], ["H", 0.3333, 0.5, 0.3268], ["H", 0.5, 0.8333, 0.3268], ["H", 0.5, 0.3333, 0.3268], ["H", 0.6667, 0.6667, 0.3268], ["H", 0.8333, 0.0, 0.3268], ["H", 0.6667, 0.1667, 0.3268], ["H", 0.8333, 0.5, 0.3268], ["H", 0.0, 0.8333, 0.3268], ["H", 0.0, 0.3333, 0.3268], ["Si", 0.0006, 0.4966, 0.0005], ["Si", 0.1666, 0.8311, 1.0], ["Si", 0.9967, 0.0001, 0.998], ["Si", 0.1661, 0.3338, 0.9969], ["Si", 0.3348, 0.6682, 0.0007], ["Si", 0.327, 0.1592, 0.997], ["Si", 0.4985, 0.4967, 0.9998], ["Si", 0.6656, 0.8338, 0.9997], ["Si", 0.4986, 0.9997, 0.9983], ["Si", 0.6686, 0.3345, 0.0111], ["Si", 0.8314, 0.6655, 0.0004], ["Si", 0.8315, 0.1656, 0.9987], ["C", 0.1663, 0.6652, 0.0135], ["C", 0.3328, 0.9983, 0.0124], ["C", 0.1667, 0.1669, 0.0119], ["C", 0.3337, 0.4994, 0.0127], ["C", 0.5006, 0.8362, 0.0129], ["C", 0.4974, 0.3291, 0.0128], ["C", 0.6646, 0.6645, 0.013], ["C", 0.8309, 0.0001, 0.0129], ["C", 0.6652, 0.1649, 0.0131], ["C", 0.8356, 0.5015, 0.0143], ["C", 0.9994, 0.8323, 0.0128], ["C", 0.9983, 0.3303, 0.0127], ["Si", 0.167, 0.6664, 0.0526], ["Si", 0.3323, 0.999, 0.0519], ["Si", 0.1663, 0.1662, 0.0514], ["Si", 0.3331, 0.4999, 0.052], ["Si", 0.4997, 0.8339, 0.0523], ["Si", 0.4976, 0.3321, 0.0534], ["Si", 0.6662, 0.6671, 0.0523], ["Si", 0.8338, 0.0004, 0.052], ["Si", 0.6664, 0.1647, 0.0536], ["Si", 0.8351, 0.5016, 0.054], ["Si", 0.0, 0.8341, 0.0521], ["Si", 0.0007, 0.3321, 0.052], ["C", 0.1667, 0.5, 0.0657], ["C", 0.3333, 0.8333, 0.0657], ["C", 0.1667, 1.0, 0.0657], ["C", 0.3333, 0.3333, 0.0657], ["C", 0.5, 0.6667, 0.0657], ["C", 0.5, 0.1667, 0.0657], ["C", 0.6667, 0.5, 0.0657], ["C", 0.8333, 0.8333, 0.0657], ["C", 0.6667, 1.0, 0.0657], ["C", 0.8333, 0.3333, 0.0657], ["C", 0.0, 0.6667, 0.0657], ["C", 0.0, 0.1667, 0.0657], ["Si", 0.1667, 0.5, 0.1053], ["Si", 0.3333, 0.8333, 0.1053], ["Si", 0.1667, 1.0, 0.1053], ["Si", 0.3333, 0.3333, 0.1053], ["Si", 0.5, 0.6667, 0.1053], ["Si", 0.5, 0.1667, 0.1053], ["Si", 0.6667, 0.5, 0.1053], ["Si", 0.8333, 0.8333, 0.1053], ["Si", 0.6667, 1.0, 0.1053], ["Si", 0.8333, 0.3333, 0.1053], ["Si", 0.0, 0.6667, 0.1053], ["Si", 0.0, 0.1667, 0.1053], ["C", 0.1667, 0.6667, 0.1185], ["C", 0.3333, 0.0, 0.1185], ["C", 0.1667, 0.1667, 0.1185], ["C", 0.3333, 0.5, 0.1185], ["C", 0.5, 0.8333, 0.1185], ["C", 0.5, 0.3333, 0.1185], ["C", 0.6667, 0.6667, 0.1185], ["C", 0.8333, 0.0, 0.1185], ["C", 0.6667, 0.1667, 0.1185], ["C", 0.8333, 0.5, 0.1185], ["C", 0.0, 0.8333, 0.1185], ["C", 0.0, 0.3333, 0.1185], ["Si", 0.1667, 0.6667, 0.1579], ["Si", 0.3333, 0.0, 0.1579], ["Si", 0.1667, 0.1667, 0.1579], ["Si", 0.3333, 0.5, 0.1579], ["Si", 0.5, 0.8333, 0.1579], ["Si", 0.5, 0.3333, 0.1579], ["Si", 0.6667, 0.6667, 0.1579], ["Si", 0.8333, 0.0, 0.1579], ["Si", 0.6667, 0.1667, 0.1579], ["Si", 0.8333, 0.5, 0.1579], ["Si", 0.0, 0.8333, 0.1579], ["Si", 0.0, 0.3333, 0.1579], ["C", 1.0, 0.5, 0.171], ["C", 0.1667, 0.8333, 0.171], ["C", 0.0, 0.0, 0.171], ["C", 0.1667, 0.3333, 0.171], ["C", 0.3333, 0.6667, 0.171], ["C", 0.3333, 0.1667, 0.171], ["C", 0.5, 0.5, 0.171], ["C", 0.6667, 0.8333, 0.171], ["C", 0.5, 1.0, 0.171], ["C", 0.6667, 0.3333, 0.171], ["C", 0.8333, 0.6667, 0.171], ["C", 0.8333, 0.1667, 0.171], ["Si", 1.0, 0.5, 0.2105], ["Si", 0.1667, 0.8333, 0.2105], ["Si", 0.0, 0.0, 0.2105], ["Si", 0.1667, 0.3333, 0.2105], ["Si", 0.3333, 0.6667, 0.2105], ["Si", 0.3333, 0.1667, 0.2105], ["Si", 0.5, 0.5, 0.2105], ["Si", 0.6667, 0.8333, 0.2105], ["Si", 0.5, 1.0, 0.2105], ["Si", 0.6667, 0.3333, 0.2105], ["Si", 0.8333, 0.6667, 0.2105], ["Si", 0.8333, 0.1667, 0.2105], ["C", 0.1667, 0.6667, 0.2237], ["C", 0.3333, 0.0, 0.2237], ["C", 0.1667, 0.1667, 0.2237], ["C", 0.3333, 0.5, 0.2237], ["C", 0.5, 0.8333, 0.2237], ["C", 0.5, 0.3333, 0.2237], ["C", 0.6667, 0.6667, 0.2237], ["C", 0.8333, 0.0, 0.2237], ["C", 0.6667, 0.1667, 0.2237], ["C", 0.8333, 0.5, 0.2237], ["C", 0.0, 0.8333, 0.2237], ["C", 0.0, 0.3333, 0.2237], ["H", 0.1667, 0.6667, 0.2461], ["H", 0.3333, 0.0, 0.2461], ["H", 0.1667, 0.1667, 0.2461], ["H", 0.3333, 0.5, 0.2461], ["H", 0.5, 0.8333, 0.2461], ["H", 0.5, 0.3333, 0.2461], ["H", 0.6667, 0.6667, 0.2461], ["H", 0.8333, 0.0, 0.2461], ["H", 0.6667, 0.1667, 0.2461], ["H", 0.8333, 0.5, 0.2461], ["H", 0.0, 0.8333, 0.2461], ["H", 0.0, 0.3333, 0.2461], ["N", 0.8956, 0.5871, 0.8717], ["N", 0.1643, 0.3423, 0.9616], ["O", 0.086, 0.6846, 0.7559], ["N", 0.3095, 0.2773, 0.8981], ["O", 0.3559, 0.3656, 0.6545], ["O", 0.998, 0.8124, 0.71], ["O", 0.7213, 0.2767, 0.9152], ["Mg", 0.3147, 0.7, 0.692], ["Mg", 0.9859, 0.1701, 0.9473], ["N", 0.0097, 0.6638, 0.6575], ["Mg", 0.3162, 0.3221, 0.9412], ["Mg", 0.4267, 0.23, 0.8698], ["La", 0.5871, 0.2849, 0.9497], ["Mg", 0.2111, 0.6045, 0.7508], ["N", 0.8452, 0.5885, 0.8079], ["N", 0.8206, 0.1431, 0.6082], ["La", 0.2988, 0.3763, 0.8189], ["Mg", 0.9761, 0.3213, 0.6259], ["Mg", 0.3902, 0.9031, 0.8032], ["Mg", 0.1674, 0.8829, 0.7391], ["Mg", 0.2073, 0.944, 0.8447], ["La", 0.3401, 0.1953, 0.6912], ["Mg", 0.5677, 0.7393, 0.8922], ["Mg", 0.4936, 0.9945, 0.68], ["O", 0.5397, 0.9166, 0.8291], ["Mg", 0.7881, 0.4446, 0.8406], ["Mg", 0.9845, 0.9682, 0.6872], ["Mg", 0.9568, 0.5186, 0.7334], ["N", 0.3022, 0.1551, 0.8299], ["O", 0.428, 0.7285, 0.7484], ["O", 0.673, 0.3399, 0.6079], ["Mg", 0.1573, 0.8354, 0.6806], ["N", 0.5652, 0.936, 0.897], ["O", 0.1658, 0.8491, 0.6071], ["Mg", 0.4746, 0.9301, 0.7369], ["Mg", 0.03, 0.7389, 0.7897], ["La", 0.1274, 0.5615, 0.8352], ["Mg", 0.5082, 0.5211, 0.6771], ["Mg", 0.9991, 0.667, 0.9475], ["O", 0.7116, 0.7457, 0.8618], ["O", 0.2638, 0.8835, 0.879], ["O", 0.325, 0.826, 0.6552], ["Mg", 0.6937, 0.8792, 0.6836], ["La", 0.0732, 0.124, 0.8785], ["N", 0.162, 0.0198, 0.6592], ["Mg", 0.0734, 0.1003, 0.7508], ["Mg", 0.7938, 0.3869, 0.786], ["O", 0.0163, 0.929, 0.8418], ["Mg", 0.42, 0.1689, 0.7586], ["N", 0.6086, 0.2537, 0.8503], ["N", 0.8967, 0.0208, 0.7224], ["O", 0.5133, 0.5087, 0.6074], ["O", 0.7943, 0.4726, 0.7092], ["Mg", 0.3355, 0.4866, 0.6247], ["Mg", 0.4113, 0.8413, 0.8643], ["La", 0.7148, 0.1245, 0.8563], ["O", 0.6504, 0.818, 0.6076], ["N", 0.9867, 0.9965, 0.963], ["O", 0.0858, 0.5987, 0.9171], ["O", 0.8937, 0.3342, 0.7555], ["Mg", 0.1623, 0.6861, 0.6285], ["N", 0.3422, 0.1624, 0.9611], ["O", 0.9136, 0.1427, 0.908], ["Mg", 0.9956, 0.4933, 0.6792], ["Mg", 0.5213, 0.3425, 0.6333], ["O", 0.5332, 0.5999, 0.8064], ["Mg", 0.7926, 0.9816, 0.6324], ["O", 0.1978, 0.8018, 0.818], ["O", 0.9967, 0.504, 0.967], ["Mg", 0.5135, 0.6455, 0.9466], ["Mg", 0.1716, 0.5179, 0.9449], ["O", 0.6696, 0.6887, 0.9195], ["Mg", 0.895, 0.4461, 0.9013], ["O", 0.4963, 0.4756, 0.9655], ["O", 0.3687, 0.6057, 0.917], ["Mg", 0.8614, 0.7273, 0.8395], ["Mg", 0.4865, 0.8393, 0.6304], ["Mg", 0.8717, 0.8281, 0.7405], ["O", 0.3303, 0.6632, 0.6088], ["O", 0.6895, 0.6525, 0.7489], ["O", 0.8161, 0.165, 0.9647], ["O", 0.1277, 0.3367, 0.856], ["O", 0.6387, 0.9804, 0.6558], ["O", 0.6586, 0.822, 0.9659], ["Mg", 0.8416, 0.4986, 0.6327], ["Mg", 0.0002, 0.8319, 0.6355], ["O", 0.4077, 0.9908, 0.7688], ["Mg", 0.1477, 0.9843, 0.946], ["O", 0.0055, 0.5073, 0.6069], ["O", 0.4899, 0.9998, 0.6076], ["Mg", 0.5064, 0.235, 0.8137], ["O", 0.8288, 0.6504, 0.9665], ["Mg", 0.012, 0.3241, 0.7867], ["N", 0.5849, 0.3448, 0.7758], ["N", 0.8318, 0.846, 0.6573], ["Mg", 0.6421, 0.4555, 0.7356], ["O", 0.2489, 0.1046, 0.7366], ["O", 0.6714, 0.5224, 0.6559], ["O", 0.8463, 0.6769, 0.6068], ["O", 0.3422, 0.1742, 0.6076], ["Mg", 0.0927, 0.0362, 0.8061], ["O", 0.3172, 0.8831, 0.7092], ["Mg", 0.5208, 0.6347, 0.7268], ["O", 0.6254, 0.097, 0.7143], ["O", 0.3409, 0.6751, 0.9666], ["O", 0.9923, 0.8187, 0.9179], ["N", 0.2106, 0.5158, 0.791], ["O", 0.5144, 0.0211, 0.9639], ["O", 0.4794, 0.431, 0.714], ["O", 0.0936, 0.1977, 0.7876], ["Mg", 0.7224, 0.09, 0.9252], ["La", 0.3719, 0.8418, 0.9284], ["Mg", 0.6964, 0.2864, 0.6857], ["Mg", 0.7984, 0.6872, 0.8929], ["Mg", 0.3371, 0.0148, 0.6329], ["Mg", 0.2012, 0.191, 0.6332], ["Mg", 0.6927, 0.6781, 0.6297], ["O", 0.1695, 0.8302, 0.9652], ["N", 0.8532, 0.3288, 0.6575], ["Mg", 0.2966, 0.4686, 0.885], ["Mg", 0.0753, 0.7387, 0.8915], ["Mg", 0.6709, 0.5661, 0.7871], ["Mg", 0.824, 0.8143, 0.9458], ["Mg", 0.6741, 0.1668, 0.6334], ["Mg", 0.8441, 0.6522, 0.6822], ["O", 0.027, 0.9085, 0.7719], ["N", 0.1548, 0.3216, 0.6104], ["N", 0.5005, 0.6986, 0.6879], ["O", 0.8842, 0.3343, 0.8186], ["Mg", 0.4221, 0.6488, 0.7839], ["N", 0.3659, 0.6329, 0.856], ["Mg", 0.8204, 0.1589, 0.7289], ["O", 0.1317, 0.5484, 0.7106], ["N", 0.5072, 0.175, 0.6613], ["Mg", 0.5622, 0.7308, 0.8365]]}, "definitions": "The barrier for holes is the channel's valence edge less the insulator's, and that for electrons is the insulator's conduction edge less the channel's. By our own rule, the glass's valence edge passes over one filled level for every 20 anions, which in oxides usually puts it 0.2 to 0.7 eV under the highest, and with nitrogen can put it further. Its conduction edge passes over up to as many empty levels that are spread over fewer than ten atoms.", "run_times": ["r²SCAN and HSE06 on the channel's crystal (8 atoms): 8 s on 16 vCPUs (Intel Xeon).", "melt, quench and vibrations of the glass with PET-MAD, 6 runs (132 atoms): 1,288 to 1,425 s each on 4 vCPUs (Intel Xeon).", "r²SCAN relaxation of the glass in the DFT code, 6 runs (132 atoms): 103 to 543 s each on 16 vCPUs (AMD EPYC).", "levels of the glass in the DFT code, once with HSE06 and twice with dielectric-dependent PBE0, 6 runs (132 atoms): 415 to 891 s each on 16 vCPUs (AMD EPYC, Intel Xeon).", "melt and quench of the insulator on the channel with PET-MAD, 10 runs (303 atoms): 1,131 to 2,499 s each on 16 vCPUs (AMD EPYC).", "r²SCAN relaxation of the stack in the DFT code, 10 runs (399 atoms): 291 to 1,221 s each on 16 vCPUs (Intel Xeon)."]}